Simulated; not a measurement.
{"formula": "LiZnAsO4", "space_group": "R3", "property": "orbital make-up of the electronic states", "method": {"name": "r²SCAN, with Löwdin's projections of the states", "program": "our DFT code", "known_error": "In our tests on 61 crystals, our DFT code and VASP agreed within 0.05 eV on a centre and 1 point on a share nine times in ten, but another choice of orbitals often changes a share by 10 to 60% of itself, and typically moves a centre by 0.1 eV, or by 0.3 for an early metal's d and 0.7 for a metal's p."}, "notes": ["Our DFT code projects the states on free atoms' orbitals, made orthogonal by Löwdin's method, and our own script averages over energy, so counts and shares are approximate.", "A shell's centre is the mean energy of the middle 80% of its filled states, over all its element's atoms, and its marks are the means around their 10% and 90% points. Its count includes its share of the bonds, so a formally empty shell has one too.", "What a shell has below the lowest energy that is counted, as in the 2s bands of N, O and F, is left out, so its count can be short.", "In our tests against measurement (in arXiv:1505.05245 and arXiv:2007.11150), r²SCAN put the d states of Zn and Cd 1.6 to 3.2 eV too high.", "Energies are from the valence-band top, and states are counted down to −12 eV, or −17 for Zn 3d and As 4s. A shell may have gaps between its marks, so its centre is a mean and needn't be a level. Weight in a distant band can pull a mark far out, and the centre too.", "The shares of the highest filled and the lowest empty state are means over any states that are degenerate with them. Those within 0.3 eV can differ, since a flatter band nearby can outweigh that state.", "The remaining notes are on the crystal's structure and ground state.", "The gap in r²SCAN is typically 20 to 30% too narrow, by our tests."], "caution": "Some of these results are doubtful; see the notes after them.", "structure": {"cell": {"a": 14.057, "c": 9.365}, "sites": [["Li", "9b", 0.0174, 0.2081, 0], ["Li", "9b", 0.1422, 0.6886, 0.1654], ["Zn", "9b", 0.0211, 0.2138, 0.331], ["Zn", "9b", 0.1416, 0.686, 0.4968], ["As", "9b", 0.0166, 0.2137, 0.6663], ["As", "9b", 0.1369, 0.6832, 0.8326], ["O", "9b", 0.0054, 0.3277, 0.6658], ["O", "9b", 0.01, 0.6677, 0.8353], ["O", "9b", 0.0801, 0.2072, 0.8155], ["O", "9b", 0.0837, 0.2102, 0.5178], ["O", "9b", 0.1016, 0.2125, 0.1642], ["O", "9b", 0.2052, 0.7486, 0.6825], ["O", "9b", 0.2076, 0.7506, 0.9804], ["O", "9b", 0.2169, 0.1127, 0.6644]], "relaxed_in": "r²SCAN", "starting_structure": "a calculated one from the Materials Project"}, "values": {"filled_shells": {"Zn 3d": {"electrons_per_atom": 9.9, "centre_eV": -3.72, "lower_mark_eV": -5.1, "upper_mark_eV": -1.4}, "As 4s": {"electrons_per_atom": 0.5, "centre_eV": -8.36, "lower_mark_eV": -8.5, "upper_mark_eV": -6.9}, "As 4p": {"electrons_per_atom": 1.2, "centre_eV": -4.55, "lower_mark_eV": -5.5, "upper_mark_eV": -2.2}, "O 2p": {"electrons_per_atom": 5.1, "centre_eV": -2.27, "lower_mark_eV": -5.8, "upper_mark_eV": -0.3}}, "shares_within_0.3_eV_of_the_valence_band_top_percent": {"O 2p": 89, "Zn 3d": 10, "the rest": 1}, "shares_within_0.3_eV_of_the_conduction_band_bottom_percent": {"O 2p": 14, "As 4s": 12, "the rest": 74}, "shares_of_the_highest_filled_state_percent": {"O 2p": 91, "Zn 3d": 8, "the rest": 1}, "shares_of_the_lowest_empty_state_percent": {"O 2p": 12, "As 4s": 11, "the rest": 77}}, "ground_state": {"method": "r²SCAN", "program": "our DFT code", "energy_above_hull_meV_per_atom": 0, "magnetic_order": "none"}, "notes_on_the_results": {"notes": ["The rest of the states lies in shells that aren't named, such as most elements' outer s, or in no orbital, as between the atoms. At the conduction-band bottom it is so large that the named shells are a poor description. Most metals' empty p shells aren't projected on, so their neighbours' counts and shares take in part of that weight."]}, "run_times": {"this_property": ["Our DFT code, r²SCAN single point with density of states (42 atoms, 4×4×4 k-mesh, 8×8×8 k-mesh for the density of states): 3.1 min on 16 vCPUs (AMD EPYC)."]}}